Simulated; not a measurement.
{"formula": "Zr4Pt2In5", "space_group": "P2/m", "property": "optical response and colour of a metal", "method": {"name": "r²SCAN", "program": "dft", "known_error": "In our tests on 21 metals, its reflectance near 633 nm missed the measured one by 4 percentage points in the median, but by 19 to 28 in copper, TiN and AuAl₂, and in an earlier test by 38 in VN."}, "notes": ["The spectrum is that of independent particles, without local fields or spin–orbit coupling. The free electrons' damping isn't calculated, but taken as 0.1 eV. The transitions between bands are smeared by 0.1 eV, and their lifetimes, which would smooth peaks and dips, are left out.", "A reflectance is a flat surface's at normal incidence, and the colour is that of its mirror reflection in daylight. They and ε are means over polarisations. The film is free-standing and has that mean ε, and the sunlight is AM1.5G. The sphere is far smaller than the wavelength, and a value for a range is a mean over photon energy.", "The lowest plasmon is taken as the first energy at which ε₁ rises through zero with an ε₂ under 2, or under 5 if that zero is sharp. The strongest peak of energy loss can lie far higher. Over 8 eV ε₁ often grazes zero, so the plasmon can be many eV wide, and another zero could have counted. Its energy hasn't been tested against measurement."], "structure": {"cell": {"a": 7.537, "b": 3.344, "c": 9.366, "beta": 94.39}, "sites": [["Zr", "2m", 0.2735, 0, 0.5627], ["Zr", "2m", 0.3168, 0, 0.1396], ["Pt", "2n", 0.4235, 0.5, 0.3627], ["In", "1b", 0, 0.5, 0], ["In", "2n", 0.0398, 0.5, 0.3248], ["In", "2n", 0.3353, 0.5, 0.8563]], "relaxed_in": "r²SCAN", "starting_structure": "a calculated one, made by putting other elements into a structure from the Materials Project or the Crystallography Open Database and relaxing it with the learned potential PET-OMat"}, "values": {"unscreened_plasma_energy_of_free_electrons_eV": 3.03, "least_unscreened_plasma_energy_over_polarisations_eV": 2.26, "polarisation_of_plasmon_and_onset": "in the direction in which the crystal conducts best", "lowest_plasmon_eV": 13.51, "interband_onset_eV": null, "reflectance_percent": {"450 nm": 52, "550 nm": 54, "633 nm": 56, "650 nm": 56}, "permittivity_at_633_nm": {"ε1": 1.8, "ε2": 24}, "interband_ε2": {"0.5 eV": 63, "0.75 eV": 44, "1 eV": 33, "1.25 eV": 28, "1.5 eV": 30, "2 eV": 24, "3 eV": 15, "5 eV": 12}, "colour_CIELAB": {"L*": 79, "a*": 0, "b*": 2, "C*": 2}, "sunlight_absorbed_by_an_opaque_piece_percent": 43, "daylight_through_a_10_nm_film_percent": 20, "width_of_hyperbolic_range_eV": 0.0, "absorption_of_a_small_sphere_in_water_um2_per_um3": {"400 to 700 nm": 13, "700 to 1350 nm": 4.4}, "mean_interband_ε2_from_800_to_2500_nm": 37}, "ground_state": {"method": "r²SCAN", "program": "dft", "energy_above_hull_meV_per_atom": 47, "magnetic_order": "none"}, "notes_on_the_results": {"notes": ["The free electrons' plasma energy is 3.03 eV (4.0 along b, 2.6 along a and 2.3 perpendicular to the ab plane). The plasmon is given for light polarised in the direction in which the crystal conducts best. That polarisation's ε₁ first rises through zero at 0.93 eV, but with an ε₂ of 34 that is too damped to count as a plasmon. The lowest zero that is sharp, or has little loss, is the plasmon at 13.51 eV.", "For light polarised in the direction in which the crystal conducts best, the ε₂ of the transitions between bands is already over 1 at 0.3 eV, the lowest energy that is looked at, so no onset is given. A clear window, in which it stays under 1 just above the plasmon, is looked for only where the plasmon lies under 5 eV.", "At 633 nm, by axis, ε is −2.2 + 23i along b, 2.4 + 24i at 27° from c and 5.1 + 25i at 22° from a. Depending on the polarisation, the reflectance runs from 54 to 58%, a contrast of 4 points.", "The absorption of a small sphere of it in water has no strong, clear peak between 0.5 and 5 eV, but rises to 46 μm² per μm³ by 5 eV. The sphere's plasmon needs ε₁ near −3.5 and a small ε₂.", "From 1.66 eV to 2.59 eV, ε₁ is negative for one polarisation and positive for another, and that is the widest of several such stretches. But to count as hyperbolic it has to be larger in size than ε₂ in both, and no such range is 0.05 eV wide. Within that stretch it comes nearest at 1.88 eV, where ε is −2.8 + 25i along b and 5.9 + 27i at 6° from a."]}, "run_times": {"this_property": ["r²SCAN single point with independent-particle optics (11 atoms, 264 k-points, 132-point k-mesh for the optics, 174 bands, k·p interpolation between the k-points): 56 s on 16 vCPUs (AMD EPYC)."]}}